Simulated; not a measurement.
{"formula": "Y5Ag4Al", "space_group": "P4/mmm", "property": "Bader charges", "method": {"name": "r²SCAN, with Bader's analysis of the density", "program": "our DFT code", "known_error": "In our tests on over 100 crystals, our DFT code's and VASP's mean charges of an element differed by 0.01 e in the median, and by about 0.3 e at most, in perchlorates, where our DFT code's match a calculation with all the electrons."}, "notes": ["Sites are numbered by element in the order of the structure's list, and are given only where an element's atoms differ by 0.05 e or more.", "A Bader charge is not an oxidation state: in a salt it's usually smaller, and in an alloy it also counts how the atoms share the space.", "Our own script averages the atoms' charges, and gives any maximum of the density on a bond between two like atoms of a non-metal or metalloid to those atoms.", "Electrons between the atoms, as in an electride, count as an atom's unless the density has a maximum there."], "values": {"mean_charges_e": {"Y": 1.55, "Ag": -1.57, "Al": -1.46}, "charges_of_unlike_sites_e": {"Y1": 1.59, "Y2": 1.6, "Y3": 1.48, "Ag1": -1.6, "Ag2": -1.54}, "mean_basin_volumes_Å3": {"Y": 17.3, "Ag": 30.2, "Al": 30.2}}, "structure": {"cell": {"a": 3.61, "c": 18.241}, "sites": [["Y", "1a", 0, 0, 0], ["Y", "2g", 0, 0, 0.1999], ["Y", "2g", 0, 0, 0.4001], ["Ag", "2h", 0.5, 0.5, 0.0985], ["Ag", "2h", 0.5, 0.5, 0.3019], ["Al", "1d", 0.5, 0.5, 0.5]], "relaxed_in": "r²SCAN", "starting_structure": "a calculated one from the Alexandria database"}, "ground_state": {"method": "r²SCAN", "program": "our DFT code", "energy_above_hull_meV_per_atom": 3, "magnetic_order": "none"}, "run_times": {"this_property": ["Our DFT code, r²SCAN single point with Bader charges (10 atoms, 392 k-points): 27 s on 4 vCPUs (AMD EPYC)."]}}